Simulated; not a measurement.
{"formula": "CeNdBr5", "space_group": "P2_1/m", "property": "relaxed structure and formation energy", "method": {"name": "r²SCAN+rVV10", "program": "our DFT code", "known_error": "On compounds with a large volume per atom in our tests, it missed measured formation enthalpies by 0.06 eV per atom and volumes by 1.7% on average. Its competing phases and elements may have used any of our builds. Put on one zero, their energies agreed within 0.13 meV per atom in nine of ten, but about one magnetic run in fifty ended in another state."}, "notes": ["A learned potential took the relaxation's first steps, and DFT finished it. No distortion of lower symmetry was looked for, except any that an order of spins or orbitals brings, so the crystal may be unstable against one.", "The hull is built from a list of measured and predicted phases of these elements, in the same method. Most of those were relaxed by a learned potential and then loosely by DFT, which in a few left the potential's cell as it was.", "A label such as Br1 counts that element's sites, in the structure's order.", "Nd is calculated as trivalent, with its 4f electrons held in the core, so their moment and levels are left out. Its PAW file is pslibrary's, regenerated with an added f projector that was set by agreement with VASP.", "r²SCAN+rVV10 can choose the wrong magnetic order, or give one to a crystal that really has none.", "The moment on Ce is the spin alone, without the orbital moment, which opposes the spin and is usually larger."], "caution": "Some of these results are doubtful; see the notes after them.", "structure": {"cell": {"a": 7.794, "b": 4.172, "c": 13.392, "beta": 88.7}, "sites": [["Ce", "2e", 0.0676, 0.25, 0.1621], ["Nd", "2e", 0.576, 0.25, 0.6573], ["Br", "2e", 0.1576, 0.25, 0.932], ["Br", "2e", 0.3086, 0.25, 0.49], ["Br", "2e", 0.6687, 0.25, 0.2743], ["Br", "2e", 0.6493, 0.25, 0.875], ["Br", "2e", 0.954, 0.25, 0.6729]], "relaxed_in": "r²SCAN+rVV10", "before_relaxation": {"source": "a calculated one from the Alexandria database", "space_group": "P2_1/m", "cell": {"a": 8.253, "b": 4.149, "c": 13.777, "beta": 91.45}, "sites": [["Ce", "2e", 0.0815, 0.25, 0.1558], ["Nd", "2e", 0.579, 0.25, 0.6556], ["Br", "2e", 0.1481, 0.25, 0.9311], ["Br", "2e", 0.3142, 0.25, 0.4871], ["Br", "2e", 0.6489, 0.25, 0.2813], ["Br", "2e", 0.6539, 0.25, 0.8713], ["Br", "2e", 0.9431, 0.25, 0.6833]]}}, "values": {"formation_energy_eV_per_atom": -2.121, "energy_above_hull_meV_per_atom": 0, "band_gap_eV": 0.36, "gap_is_direct": false, "least_direct_gap_eV": 0.39, "density_g_per_cm3": 5.22, "volume_Å3_per_atom": 31.1, "magnetic_order_without_the_4f_moments_of_Nd": "ferromagnetic", "kind_of_order_is_decided_in_this_method": false, "net_moment_without_the_4f_moments_of_Nd_μB_per_formula_unit": 2.0, "dimensions_of_bonding": 3, "is_polar": false, "nearest_neighbours_Å": {"Nd–Br": 2.96, "Ce–Br": 3.02}, "neighbours": {"Ce": "8 Br at 3.02 to 3.42 Å", "Nd": "7 Br at 2.96 to 3.09 Å", "Br1": "3 Ce (2 at 3.02 and 1 at 3.14 Å)", "Br2": "3 Nd (2 at 3.00 and 1 at 3.09 Å)", "Br3": "2 Nd at 2.96 Å (90° apart) and 1 Ce at 3.42 Å", "Br4 and Br5": "1 Nd at 2.96 to 2.98 Å and 2 Ce at 3.04 to 3.07 Å"}, "lowest_mixture_of_other_formulas": [{"formula": "Ce2Br5", "space_group": "P2_1/m", "share_of_atoms": 0.5, "formation_energy_eV_per_atom": -2.117, "structure_is_from": "the Materials Project"}, {"formula": "Nd2Br5", "space_group": "P2_1/m", "share_of_atoms": 0.5, "formation_energy_eV_per_atom": -2.107, "structure_is_by_analogy": true}], "energy_above_that_mixture_meV_per_atom": -9}, "notes_on_the_results": {"notes": ["Through its 8 Br, Ce shares faces with 2 Ce, edges with 2 Ce and 2 Nd, and corners with 2 Nd. Through its 7 Br, Nd shares edges with 2 Ce and 4 Nd, and corners with 2 Ce.", "The crystal's strongest bonds, judged by their lengths, formed layers before its relaxation, and now form a three-dimensional network. A bond that joins them, Ce–Br, has shortened from 4.01 to 3.42 Å.", "The formation energy is relative to fcc Ce, double hcp Nd and solid Br₂.", "Another structure of this formula, one from Alexandria in space group P2_1/m too, lies 5 meV per atom above the crystal, which counts as a tie, and has nearly the same volume.", "Holding 4f in the core leaves false steps in formation energy from one lanthanide to the next. The energy above the hull mostly cancels these steps. r²SCAN leaves the 4f electron of trivalent Ce at the Fermi level, which can make an insulator a metal. A partly filled 4f shell has several states in r²SCAN, and a calculation can end in one that is up to 0.1 eV per atom above the lowest. A frozen 4f shell overstates the lanthanides' contraction. In our r²SCAN tests against measured cells, insulators' volumes were typically 2% too large with Pr or Nd and 1 to 2% too small with Dy to Tm, against 0.5% too large with Y, La or Lu. Nd is really divalent in salts such as its diiodide, but is held trivalent here. This crystal's salt-forming anions can't take three electrons from each Nd, so it may really hold Nd²⁺, with another gap, volume and energy, or lie above a mixture that does.", "The magnetic order is undecided, since the lowest states are too close to rank with confidence.", "A distortion to a lower symmetry shifts atoms by up to 0.03 Å, which is averaged out in the structure that is given. Before that averaging, Ce has 8 Br at 3.00 to 3.42 Å.", "The band gap is indirect, from a point near k = (0.01, 0.32, −0.37) to a point near k = (0.46, 0.08, 0.25). Both edges of the gap belong to the majority spin. The least direct gap within one spin lies at a point near k = (0.5, 0.08, 0.33). Here k is in the reciprocal axes of the conventional cell."]}, "run_times": {"relaxation_and_ground_state": ["The learned potential PET-OMat, first guess at the structure, which DFT may not use (14 atoms): 16 s on 4 vCPUs (Intel Xeon).", "Our DFT code, r²SCAN+rVV10 single point (14 atoms, 24 k-points, spin-polarised): 4.3 min on 4 vCPUs (Intel Xeon).", "Our DFT code, r²SCAN+rVV10 single point, 27 runs (spin-polarised): from 24 s (28 atoms, 24 k-points, light settings) to 3.2 min (14 atoms, 240 k-points) on 16 vCPUs, summing to 42 min.", "Our DFT code, r²SCAN+rVV10 relaxation, 2 runs (14 atoms, spin-polarised): 76 s (48 k-points, 2 steps) and 5.9 min (84 k-points, 11 steps) on 16 vCPUs (Intel Xeon).", "Our DFT code, r²SCAN+rVV10 single point (14 atoms, 48 k-points, light settings): 24 s on 4 vCPUs (Intel Xeon).", "Our DFT code, r²SCAN+rVV10 single point, 8 runs (spin-polarised): from 26 s (28 atoms, 24 k-points, light settings) to 2.1 min (28 atoms, 120 k-points) on 16 vCPUs (Intel Xeon), summing to 6.0 min.", "Our DFT code, r²SCAN+rVV10 relaxation, 3 runs (28 atoms, spin-polarised): from 87 s (24 k-points, 6 steps) to 7.0 min (120 k-points, 4 steps) on 16 vCPUs (Intel Xeon), summing to 12 min.", "Our DFT code, r²SCAN+rVV10 single point with band energies, 2 runs (14 atoms, 96 k-points, spin-polarised): 35 s (bands at 53 k-points) and 54 s (bands at 133 k-points) on 16 vCPUs (Intel Xeon).", "Together these used 18 vCPU-hours."]}}